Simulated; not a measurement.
{"formula": "InS", "space_group": "R-3m", "property": "effective masses", "method": {"name": "r²SCAN without spin–orbit coupling or phonons, as the bare bands' conductivity masses, averaged over each edge's carriers at 300 K", "program": "The DFT code and BoltzTraP2 26.3.1"}, "notes": ["A carrier's mass is the harmonic mean over directions.", "The distance to the next band is the least at one k-point, among the states within 0.1 eV of the edge.", "Coordinates of k are in the reciprocal axes of the conventional cell."], "caution": "Some of these results are doubtful; see the notes after them.", "values": {"electron_mass_mₑ": 0.22, "electron_masses_by_direction_mₑ": {"in the ab plane": 0.32, "along c": 0.13}, "electron_density_of_states_mass_mₑ": 0.52, "effective_density_of_conduction_states_at_300_K_per_cm3": 9.4e+18, "conduction_bottom_at": "zone-boundary point k = (0.5, 0, 0.5)", "distance_to_the_next_conduction_band_eV": 1.53, "hole_mass_mₑ": 0.32, "hole_masses_by_direction_mₑ": {"in the ab plane": 2.3, "along c": 0.12}, "hole_density_of_states_mass_mₑ": 1.2, "effective_density_of_valence_states_at_300_K_per_cm3": 3.4e+19, "valence_top_at": "zone-boundary point k = (0, 0, 1.5)", "distance_to_the_next_valence_band_eV": 1.45}, "measured": ["Measured on InS (orthorhombic, Pnnm): electron mass 0.4 m_e."], "structure": {"cell": {"a": 3.853, "c": 22.187}, "sites": [["In", "3a", 0, 0, 0], ["In", "3b", 0, 0, 0.5], ["S", "6c", 0, 0, 0.2322]], "relaxed_in": "r²SCAN", "starting_structure": "a calculated one from the Alexandria database"}, "ground_state": {"method": "r²SCAN", "program": "dft", "energy_above_hull_meV_per_atom": 107, "magnetic_order": "none"}, "notes_on_the_results": {"notes": ["The gap of these bands, 0.38 eV, is well under HSE06's with spin–orbit coupling, 0.69, so a light band's mass is probably too light.", "The remaining notes are on the crystal's structure and ground state.", "The crystal lies 107 meV per atom above another structure of this formula, one built by analogy with a form of InSe, in space group P6_3/mmc.", "Another structure of this formula, a measured one (COD 1540925) in space group Pnnm, lies 102 meV per atom below the crystal.", "In r²SCAN, a gap as narrow as this crystal's is often half the real one, or less."], "on_the_method": {"known_error": "These bands' gap is far from HSE06's, which our tests don't cover, and a light band's mass can then be off by a factor of two or more."}}, "run_times": {"this_property": ["r²SCAN single point with band energies, 6 runs (4 atoms, 256 k-points): from 3 s (bands at 66 k-points) to 18 s (bands at 320 k-points) on 4 vCPUs, summing to 60 s.", "BoltzTraP2, band interpolation and Boltzmann transport (4 atoms, 2 bands, 755 irreducible k-points): 31 s on 4 vCPUs (Intel Xeon).", "Together these used 6.1 vCPU-minutes."]}}